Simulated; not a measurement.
{"formula": "K2AgVS4", "space_group": "Fddd", "property": "an insulator's optical gap, which is its quasiparticle gap less the exciton's binding", "method": {"name": "G₀W₀ with the Bethe–Salpeter equation, starting from the crystal as relaxed in r²SCAN+rVV10", "program": "dft", "as_run": ["Optical gap by G₀W₀ and the Bethe–Salpeter equation, in the DFT code, from r²SCAN's states on its structure from r²SCAN+rVV10. Spin–orbit coupling, phonons and the ions' screening are left out."], "by_quantity": ["optical gap: G₀W₀ and the Bethe–Salpeter equation, for the lowest exciton, which may be dark or indirect"], "in_general": "The lowest singlet exciton's binding energy is taken off G₀W₀'s gap from r²SCAN, which copper can make 1 eV too low. Spin–orbit coupling, phonons and the ions' screening are left out. The result missed 45 measured optical gaps above 3 eV by 0.4 eV on average, against HSE06's 0.8. It was 0.3 eV too high in d⁰ and f⁰ oxides under 5 eV, probably partly because our basis is incomplete, and averaged 0.3 too low above 5 eV. The DFT code calculates the quasiparticle levels and solves the equation. Our own scripts extrapolate both in k-points and basis, subtract the binding from the gap, and use the Wannier–Mott formula for an exciton that is too wide.", "caveats": ["No parameter was fitted to measurement, but r²SCAN is G₀W₀'s usual start here because it came nearest to measured gaps in tests, which may have included this crystal."]}, "notes": ["Optical gap by G₀W₀ and the Bethe–Salpeter equation, in the DFT code, from r²SCAN's states on its structure from r²SCAN+rVV10. Spin–orbit coupling, phonons and the ions' screening are left out."], "values": {"optical_gap_by_G₀W₀_and_the_Bethe–Salpeter_equation_in_eV": 1.75, "energy_of_the_lowest_direct_exciton_by_G₀W₀_and_the_Bethe–Salpeter_equation_in_eV": 1.8, "excess_of_the_least_direct_gap_over_the_band_gap_by_G₀W₀_before_the_exciton_in_eV": 0.04, "binding_energy_of_the_exciton_that_the_optical_gap_counts_in_eV": 0.93, "band_gap_by_G₀W₀_before_the_exciton_in_eV": 2.68, "is_found_to_have_a_dark_or_weak_lowest_exciton_with_no_bright_line_within_0.4_eV_(counted_as_no_if_its_brightness_isn't_calculated)": false}, "structure": {"origin_choice": 2, "cell": {"a": 5.765, "b": 12.811, "c": 21.943}, "sites": [["K", "16g", 0.125, 0.125, 0.443], ["Ag", "8a", 0.125, 0.125, 0.125], ["V", "8b", 0.125, 0.125, 0.625], ["S", "32h", 0.0787, 0.2733, 0.9332]], "relaxed_in": "r²SCAN+rVV10", "starting_structure": "a measured one from the Crystallography Open Database"}, "notes_on_the_results": {"notes": ["Band gap by G₀W₀: 2.68 eV, indirect, from a point near k = (0.49, 0, 0) to Γ. The least direct gap is 2.73 eV, at a point near k = (0.49, 0, 0). Other k-points, in another valley or along a flat band, lie so near an edge in energy that whether the gap is direct is too close to tell. Taken at face value, the conduction band is 0.03 eV higher at the zone-boundary point k = (0, 0, 1) than at Γ. Here k is in the reciprocal axes of the conventional cell.", "On r²SCAN's bands, all moved by one shift, the equation binds the lowest singlet exciton by 0.95 eV below the least direct gap, with an electronic permittivity of 4.24 in the random-phase approximation, after numerical corrections to the 0.95 and 0.95 eV that meshes of 24 and 75 k-points give. On G₀W₀'s own levels, by a run on a coarse mesh, that becomes 0.93 eV.", "The lowest singlet is dark, with an oscillator strength under 0.0001 per nm³. It sets the optical gap all the same, since it can still absorb a little, by itself or with a phonon. The first bright line lies about 266 meV above it.", "Optical gap: 1.75 eV, with a numerical error of about 0.08 eV. The binding energy is taken off the band gap, which lies a little under the least direct one."], "on_the_method": {"uncertainty_of_the_calculation": {"optical gap": "0.08 eV"}}}, "run_times": {"this_calculation": ["G₀W₀@r²SCAN quasiparticle energies with their ground state, 3 runs (16 atoms): from 22 s (3 k-points, 994 bands, 100 eV screening cutoff) to 44 s (9 k-points, 994 bands, 100 eV screening cutoff) on 4 vCPUs (AMD EPYC), summing to 1.8 min.", "G₀W₀@r²SCAN quasiparticle energies with their ground state, 2 runs (16 atoms): 19 s (15 k-points, 994 bands, 100 eV screening cutoff) and 21 s (3 k-points, 2,024 bands, 165 eV screening cutoff) on 16 vCPUs.", "G₀W₀@r²SCAN quasiparticle energies with their ground state (16 atoms, 3 k-points, 3,931 bands, 260 eV screening cutoff): 57 s on 60 vCPUs (AMD EPYC).", "r²SCAN+rVV10 single point with band energies (16 atoms, 32 k-points, bands at 5 k-points): 10 s on 4 vCPUs (AMD EPYC).", "r²SCAN single point, 2 runs (16 atoms): 11 s (32 k-points) and 20 s (120 k-points) on 4 vCPUs (AMD EPYC).", "r²SCAN single point with band energies, 3 runs (16 atoms): from 6 s (120 k-points, bands at 12 k-points) to 12 s (120 k-points, bands at 53 k-points) on 16 vCPUs (AMD EPYC), summing to 28 s.", "r²SCAN single point with band energies, 3 runs (16 atoms): from 15 s (32 k-points, bands at 26 k-points) to 19 s (120 k-points, bands at 1 k-point) on 4 vCPUs (AMD EPYC), summing to 50 s.", "r²SCAN DFPT permittivity and Born charges with their ground state (16 atoms, 81 k-points, 160-point k-mesh for the field's response in a reduced basis): 4.2 min on 16 vCPUs (AMD EPYC).", "BSE@r²SCAN singlet and triplet excitons with their ground state and RPA screening, 5 runs (16 atoms): from 32 s (15 k-points, 25 valence and 12 conduction bands, 325 empty bands in the screening, 50 eV screening cutoff) to 7.6 min (75 k-points, 25 valence and 12 conduction bands, 325 empty bands in the screening, 50 eV screening cutoff) on 16 vCPUs, summing to 14 min.", "BSE@G₀W₀@r²SCAN singlet exciton with its quasiparticle energies and ground state (16 atoms, 24 k-points, 25 valence and 12 conduction bands, 920 empty bands in the screening, 100 eV screening cutoff): 38 min on 16 vCPUs (Intel Xeon).", "Together these used 17 vCPU-hours."]}}